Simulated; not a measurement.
{"formula": "La3YRh8", "space_group": "R3m", "property": "optical response and colour of a metal", "method": {"name": "r²SCAN", "program": "dft", "known_error": "In our tests on 21 metals, its reflectance near 633 nm missed the measured one by 4 percentage points in the median, but by 19 to 28 in copper, TiN and AuAl₂, and in an earlier test by 38 in VN."}, "notes": ["The spectrum is that of independent particles, without local fields or spin–orbit coupling. The free electrons' damping isn't calculated, but taken as 0.1 eV. The transitions between bands are smeared by 0.1 eV, and their lifetimes, which would smooth peaks and dips, are left out.", "A reflectance is a flat surface's at normal incidence, and the colour is that of its mirror reflection in daylight. They and ε are means over polarisations. The film is free-standing and has that mean ε, and the sunlight is AM1.5G. The sphere is far smaller than the wavelength, and a value for a range is a mean over photon energy.", "r²SCAN misplaces the f levels of La, so the transitions from or to them are unreliable.", "The lowest plasmon is taken as the first energy at which ε₁ rises through zero with an ε₂ under 2, or under 5 if that zero is sharp. The strongest peak of energy loss can lie far higher. Over 8 eV ε₁ often grazes zero, so the plasmon can be many eV wide, and another zero could have counted. Its energy hasn't been tested against measurement."], "values": {"unscreened_plasma_energy_of_free_electrons_eV": 3.46, "least_unscreened_plasma_energy_over_polarisations_eV": 3.3, "polarisation_of_plasmon_and_onset": "none, as they are those of the mean ε", "lowest_plasmon_eV": 10.17, "interband_onset_eV": null, "reflectance_percent": {"450 nm": 54, "550 nm": 59, "633 nm": 67, "650 nm": 67}, "permittivity_at_633_nm": {"ε1": -12, "ε2": 28}, "interband_ε2": {"0.5 eV": 70, "0.75 eV": 64, "1 eV": 56, "1.25 eV": 48, "1.5 eV": 44, "2 eV": 26, "3 eV": 18, "5 eV": 9.4}, "plasmonic_quality_−ε1/ε2_at_633_nm": 0.41, "colour_CIELAB": {"L*": 82, "a*": 6, "b*": 6, "C*": 8}, "sunlight_absorbed_by_an_opaque_piece_percent": 36, "daylight_through_a_10_nm_film_percent": 22, "width_of_hyperbolic_range_eV": 0.0, "absorption_of_a_small_sphere_in_water_um2_per_um3": {"400 to 700 nm": 13, "700 to 1350 nm": 3.1}, "mean_interband_ε2_from_800_to_2500_nm": 56}, "structure": {"cell": {"a": 5.384, "c": 26.407}, "sites": [["La", "3a", 0, 0, 0], ["La", "3a", 0, 0, 0.1247], ["La", "3a", 0, 0, 0.4997], ["Y", "3a", 0, 0, 0.6249], ["Rh", "3a", 0, 0, 0.3121], ["Rh", "3a", 0, 0, 0.8124], ["Rh", "9b", 0.1672, 0.8328, 0.3944], ["Rh", "9b", 0.1665, 0.8335, 0.8969]], "relaxed_in": "r²SCAN", "starting_structure": "a calculated one from the Alexandria database"}, "ground_state": {"method": "r²SCAN", "program": "dft", "energy_above_hull_meV_per_atom": 14, "magnetic_order": "none"}, "notes_on_the_results": {"notes": ["The free electrons' plasma energy is 3.46 eV (3.5 across c and 3.3 along c). The mean ε₁ first rises through zero at 0.50 eV, but with an ε₂ of 79 that is too damped to count as a plasmon. The lowest zero that is sharp, or has little loss, is the plasmon at 10.17 eV.", "The mean ε₂ of the transitions between bands is already over 1 at 0.3 eV, the lowest energy that is looked at, so no onset is given. A clear window, in which it stays under 1 just above the plasmon, is looked for only where the plasmon lies under 5 eV.", "The absorption of a small sphere of it in water has no strong, clear peak between 0.5 and 5 eV, but rises to 55 μm² per μm³ by 5 eV. The sphere's plasmon needs ε₁ near −3.5 and a small ε₂."]}, "run_times": {"this_property": ["r²SCAN single point with independent-particle optics (12 atoms, 256 k-points, 237 bands, k·p interpolation between the k-points): 4.4 min on 4 vCPUs (AMD EPYC)."]}}